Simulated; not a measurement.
{"formula": "Dy2O2Te", "space_group": "I4/mmm", "property": "Seebeck coefficient against doping and temperature", "of": {"carriers": "electrons"}, "method": {"name": "Boltzmann equation at a constant relaxation time, on HSE06's bands without spin–orbit coupling, as our own script fitted them to its levels and r²SCAN's", "program": "Our DFT code and BoltzTraP2 26.3.1", "known_error": "In our only tests with gaps over 1 eV in r²SCAN, on three oxides and TiCoSb, whose gaps reach 2.2 eV, it fell short of all 14 measured coefficients, typically by a third. Those tests were with spin–orbit coupling."}, "notes": ["BoltzTraP2 interpolated the bands from 383 k-points that symmetry leaves distinct, and misses further points near the edges by about 1 meV.", "Each mass is that of one parabolic band with as many electrons and the same conductivity or Seebeck coefficient.", "While one sign of carrier conducts, the coefficient depends on how the relaxation time changes with energy, and not on its length. The second set of values has scattering in proportion to the density of states, which in doped crystals missed measurements by more, nearly always falling short, and sometimes had the wrong sign.", "The highest power factor is sought among the dopings of 10¹⁷ to 10²¹ per cm³ that give the coefficient the carriers' own sign, and leave the Fermi level within 0.5 eV of the gap.", "Doping only moves the Fermi level in the static crystal's bands, which is crude at 10²¹ per cm³. Phonon drag and polarons are left out, and whether the crystal can be so doped or so heated isn't calculated.", "The remaining notes are on the crystal's structure and ground state.", "A real form can lie above another if it is made at high pressure or temperature. DFT can also misrank two forms, as r²SCAN puts rutile above anatase, and hcp Co above bcc.", "Dy is calculated as trivalent, with its 4f electrons held in the core, so their moment and levels are left out. Its PAW file is pslibrary's, regenerated with an added f projector that was set by agreement with VASP.", "The gap in r²SCAN is typically 20 to 30% too narrow, by our tests.", "The ground state's values with spin–orbit coupling are our DFT code's without it, plus the changes that VASP finds in r²SCAN, since our DFT code can't add it with our PAW files that hold 4f electrons in the core."], "caution": "Some of these results are doubtful; see the notes after them.", "structure": {"cell": {"a": 3.911, "c": 12.439}, "sites": [["Dy", "4e", 0, 0, 0.3372], ["O", "4d", 0, 0.5, 0.25], ["Te", "2a", 0, 0, 0]], "relaxed_in": "r²SCAN", "starting_structure": "a measured one from the Crystallography Open Database"}, "values": {"net_doping_per_cm3": [1e+18, 1e+19, 1e+20, 1e+21], "seebeck_coefficient_microvolt_per_K": {"300 K": [-618, -420, -222, -46], "600 K": [-675, -477, -278, -85], "900 K": [-708, -510, -311, -114]}, "seebeck_coefficient_with_scattering_by_density_of_states_microvolt_per_K": {"300 K": [-621, -423, -226, -50], "600 K": [-681, -483, -284, -90], "900 K": [-714, -516, -318, -119]}, "seebeck_coefficient_by_axis_microvolt_per_K": {"a": {"300 K": [-619, -420, -222, -46], "600 K": [-675, -477, -278, -85], "900 K": [-708, -510, -311, -114]}, "c": {"300 K": [-537, -339, -155, -47], "600 K": [-638, -441, -250, -79], "900 K": [-681, -488, -292, -103]}}, "conductivity_over_relaxation_time_1e18_per_ohm_m_s": {"300 K": [0.02, 0.2, 2.0, 22], "600 K": [0.021, 0.21, 2.1, 22], "900 K": [0.021, 0.21, 2.2, 23]}, "conductivity_over_relaxation_time_by_axis_1e18_per_ohm_m_s": {"a": {"300 K": [0.03, 0.3, 3.0, 33], "600 K": [0.031, 0.31, 3.1, 33], "900 K": [0.032, 0.32, 3.2, 34]}, "c": {"300 K": [0.00019, 0.0019, 0.014, 0.11], "600 K": [0.00013, 0.0012, 0.012, 0.11], "900 K": [0.00011, 0.0011, 0.011, 0.11]}}, "undoped_seebeck_coefficient_microvolt_per_K": {"900 K": 546}, "undoped_seebeck_coefficient_with_scattering_by_density_of_states_microvolt_per_K": {"900 K": 401}, "undoped_seebeck_coefficient_by_axis_microvolt_per_K": {"a": {"900 K": 539}, "c": {"900 K": 1029}}, "undoped_conductivity_over_relaxation_time_1e18_per_ohm_m_s": {"900 K": 0.00079}, "undoped_conductivity_over_relaxation_time_by_axis_1e18_per_ohm_m_s": {"a": {"900 K": 0.0012}, "c": {"900 K": 3.4e-05}}, "undoped_carriers_of_each_sign_per_cm3": {"900 K": 9600000000000000.0}, "fermi_level_above_the_conduction_band_bottom_eV": {"300 K": [-0.13, -0.07, 0.0, 0.16], "600 K": [-0.3, -0.18, -0.05, 0.16], "900 K": [-0.48, -0.3, -0.11, 0.16]}, "conductivity_mass_in_electron_masses": {"300 K": [1.4, 1.4, 1.4, 1.3], "600 K": [1.4, 1.4, 1.3, 1.3], "900 K": [1.3, 1.3, 1.3, 1.2]}, "seebeck_mass_in_electron_masses": {"300 K": [2.6, 2.6, 2.5, 1.6], "600 K": [2.0, 2.0, 2.0, 1.5], "900 K": [1.8, 1.8, 1.7, 1.4]}, "highest_power_factor_over_relaxation_time_1e10_W_per_m_K2_s": {"300 K": 11, "600 K": 22, "900 K": 32}, "doping_at_that_power_factor_per_cm3": {"300 K": 2e+20, "600 K": 4e+20, "900 K": 5e+20}, "seebeck_coefficient_at_that_power_factor_microvolt_per_K": {"300 K": -166, "600 K": -166, "900 K": -165}, "gap_of_these_bands_eV": 1.68}, "ground_state": {"method": "r²SCAN", "program": "our DFT code", "energy_above_hull_meV_per_atom": 8, "magnetic_order_without_4f_moments": "none"}, "notes_on_the_results": {"notes": ["The bands are r²SCAN's, corrected by a fit to HSE06's own levels at 62 k-points. Near the edges the fit misses a point that is left out of it by about 1 meV, on average.", "The bands have a gap of 1.68 eV, against a gap of 1.46 eV in r²SCAN. The 4f electrons of Dy are held in the core. That leaves out their moments, which would scatter the carriers, and their levels, which may lie in the gap and trap them.", "Within 0.3 eV of their bottom, the conduction bands have minima at the zone-boundary point k = (0.5, 0.5, 0) (one valley). Here k is in the reciprocal axes of the conventional cell. Valleys with a barrier of under 15 meV between them count as one.", "These bands leave out spin–orbit coupling, which our DFT code can't give with the PAW files that we made to hold 4f in the core. It would change the coefficient wherever it splits or moves a band's edge. In VASP's r²SCAN, the bands have a gap of 1.41 eV with it, and a gap of 1.44 eV without.", "The undoped values hang on the gap, and the coefficient above all on the assumption that electrons and holes have the same relaxation time. At 900 K they hold only for a perfect crystal, since a real one's defects can outnumber so few carriers. At 900 K the coefficient can be tens of μV/K off, since the sums count no state over 18 kT from the Fermi level. At 300 and 600 K the gap is too wide for the sums to give them.", "The values without an axis are for grains of all orientations side by side. It can conduct under 5% as well along c as it does at best, so the coefficient there is of little use.", "The remaining notes are on the crystal's structure and ground state.", "The crystal lies 8 meV per atom above another structure of this formula, one from our own calculations in space group Pnma."]}, "run_times": {"this_property": ["Our DFT code, r²SCAN single point with band energies, 4 runs (5 atoms, 100 k-points): from 9 s (bands at 48 k-points) to 20 s (bands at 228 k-points) on 4 vCPUs (Intel Xeon), summing to 50 s.", "Gaussian-process model of a hybrid's correction to the bands, 3 runs: 1 s each on 4 vCPUs (AMD EPYC), summing to 3 s.", "Our DFT code, HSE06 single point with band energies, 2 runs (5 atoms, 72 k-points, light settings): 77 s (bands at 20 k-points) and 1.7 min (bands at 28 k-points) on 16 vCPUs.", "BoltzTraP2, band interpolation and Boltzmann transport (5 atoms, 3 bands, 383 irreducible k-points): 4 s on 4 vCPUs (AMD EPYC).", "BoltzTraP2, band interpolation and search for valleys (5 atoms, 3 bands, 383 irreducible k-points): 3 s on 4 vCPUs (AMD EPYC).", "Together these used 52 vCPU-minutes."]}}